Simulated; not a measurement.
{"property": "core-level binding energies and their shifts (XPS)", "surface": "bare Rh(111)", "species": "XeF2 (xenon difluoride), after a reaction on the surface. It is split into Xe (bonded to the surface's Rh) and 2 × F (bonded to the surface's Rh). Within the adsorbate 2 Xe–F bonds opened.", "structure_from": "r²SCAN+rVV10 in our DFT code relaxed it, after a search with a learned potential. That search was for the whole adsorbate and met this product on the way, so other products may lie lower, and the barrier to it wasn't calculated. In that functional it lies at -4.67 eV from the clean slab and the free adsorbate.", "series": ["Core levels of the products of the adsorption of fluorinating gases on bare Rh(111), changing the gas", "Core levels of the products of the adsorption of XeF2 on the close-packed faces of bare metals, changing the metal"], "slab": "The slab was cut from the bulk crystal, with 4 atomic layers. The lowest 2 are held at the bulk's places. Here its cell has 64 Rh, Xe and 2 F in all, on 0.99 nm², which makes 1.01 of the added species per nm².", "definition": "A binding energy is the energy that takes one electron out of that atom's core shell, with the other electrons relaxed and the nuclei held, as in the main line of an X-ray photoelectron spectrum (XPS). It counts from the Fermi level. For a shift from a gas, the clean face's work function is added. A shift is this line less the other, so that a positive one is a higher binding energy. Its initial-state part is the change in the depth of the shell's Kohn–Sham level without a hole, and its final-state part is the rest, which is negative where the hole is better screened. Satellites, multiplets and vibrations are left out.", "method": "Plane-wave PAW DFT in VASP 6.6.1, in r²SCAN, RPBE and PBEsol, all on that one structure, with a cutoff of 450 eV, real-space projectors, Gaussian smearing of 0.15 eV, a Γ-centred 3×3 mesh, and the Coulomb kernel cut off across the vacuum. The PAW files are Rh, Xe_GW and F. Each energy is the difference of two self-consistent total energies, with and without the hole (ΔSCF). The hole is spherical and has no spin, and the rest of the core is frozen. The runs have no spin. The electron goes to the Fermi level. Our own classical correction, for a charge and its mirror image with the calculated dipole, takes out the repulsion of the hole's periodic images. Charges are Bader's, from critic2, and count the hole's own. They're only a rough guide to a shift, since a hole makes its atom's basin swell, and the border between two atoms of one element moves easily. So a species' gain of Bader electrons overstates what the hole draws from the slab, most of all where its atom is bonded to the surface. A bond here is a distance within about 0.4 Å of the sum of two covalent radii.", "scale": "The calculation gives only differences, so each functional is made to match one measured line of each element, which no shift depends on: Xe 3d5/2 at 676.7 eV in Xe gas (as given by Schippers et al., 2014); F 1s at 694.31 eV in HF gas (as given by Beach, 1985); Rh 3d5/2 at 307.2 eV from the Fermi level in rhodium (as given by the X-Ray Data Booklet).", "known_errors": "Our lab check was on faces of metals, clean and with atoms or small molecules. r²SCAN missed 19 measured shifts of the substrate's own top atoms by 0.07 eV on average, or 20% of their mean size (RPBE by 0.06 eV and PBEsol by 0.06 eV), and by 0.1 at most, and had the right sign in 15 of the 15 of 0.2 eV or more. It missed 34 binding energies by 0.20 eV on average, or 0.05% (RPBE by 0.26 eV and PBEsol by 0.27 eV), and by 0.7 at most. In a change of those from one species or surface to another it missed by 0.29 eV, or 23% of the changes' mean size. That met our own marks. It had no case like this one, with such a species on this sort of substrate, so these values' errors may be larger. On the molecules by which we chose the PAW files, r²SCAN's shifts differed on average from those of all-electron PySCF, whose whole core relaxes, by 0.04 eV for Xe (1%; 2 molecules; 0.05 eV in the final-state part alone) and 0.03 eV for F (3%; 8 molecules; 0.01 eV in the final-state part alone). No all-electron calculation has tested the frozen core of Rh. In tests on Al, Cu or Ru, a line moved by 0.02 eV on average and 0.07 at most with the holes twice as far apart, at the same coverage (6 holes, in PBEsol); by 0.01 eV on average and 0.02 at most with a finer k-mesh (6 holes, in PBEsol); by 0.04 eV on average and 0.14 at most with a cutoff of 600 eV and exact projectors (6 holes, in r²SCAN). At the top of a tall species the holes' distance moved one by 0.11 eV. No thicker slab of a metal was tested. No shift of a surface species from a free molecule was checked against measurements, and such a one also has the error of the face's vacuum level. The lines are for this coverage, and include the field of the species in the other cells. In three PBEsol tests outside metals, a quarter of the coverage moved a line by 0.14 to 0.37 eV, or 14 to 27% of the species' change to the vacuum level. A line also depends on its structure: bonds 0.02 Å shorter moved one molecule's Hf 4f by 0.22 eV.", "substrate": {"about": "Its own lines are of a hole in a supercell of 64 atoms of the bulk crystal, at the slab's calculated lattice. The scales' crystals have lattices of their own, so even a pure metal's line can differ a little from the one that sets its scale.", "binding_energy_eV": {"Rh 3d5/2": {"r²SCAN": 307.22, "RPBE": 307.22, "PBEsol": 307.22}}, "clean_face's_work_function_eV": {"r²SCAN": 5.14, "RPBE": 4.97, "PBEsol": 5.29}, "work_function_with_the_species_in_r²SCAN_eV": 5.01}, "lines": [{"line": "Xe 3d5/2", "atom": "Xe1", "which_is": "Xe, bonded to Rh of the surface", "atoms_like_it_with_itself": 1, "bond_lengths_ang": {"surface Rh": [2.94]}, "height_over_the_clean_face's_outermost_heavy_atom_ang": 3.0, "binding_energy_eV": {"r²SCAN": 669.86, "RPBE": 669.88, "PBEsol": 669.71}, "shifts": [{"from": "free XeF2's Xe bonded to 2 F", "eV": {"r²SCAN": -4.63, "RPBE": -4.62, "PBEsol": -4.48}, "initial-state_part_in_r²SCAN_eV": -2.14, "final-state_part_in_r²SCAN_eV": -2.49}], "in_r²SCAN": {"bader_charge_without_and_with_the_hole_e": [0.09, 0.81], "species'_gain_of_bader_electrons_with_the_hole": 0.34, "correction_for_the_hole's_images_already_included_eV": -0.11}}, {"line": "F 1s", "atom": "F2", "which_is": "F, bonded to 3 Rh of the surface", "atoms_like_it_with_itself": 2, "bond_lengths_ang": {"surface Rh": [2.22, 2.23, 2.24]}, "height_over_the_clean_face's_outermost_heavy_atom_ang": 1.6, "binding_energy_eV": {"r²SCAN": 682.73, "RPBE": 682.75, "PBEsol": 682.88}, "shifts": [{"from": "free XeF2's F bonded to Xe", "eV": {"r²SCAN": -3.48, "RPBE": -3.56, "PBEsol": -3.3}, "initial-state_part_in_r²SCAN_eV": -0.03, "final-state_part_in_r²SCAN_eV": -3.45}], "in_r²SCAN": {"bader_charge_without_and_with_the_hole_e": [-0.65, -0.05], "species'_gain_of_bader_electrons_with_the_hole": 0.44, "correction_for_the_hole's_images_already_included_eV": -0.01}}, {"line": "Rh 3d5/2", "atom": "Rh3", "which_is": "surface Rh bonded to 9 Rh, and to Xe of the species", "atoms_like_it_with_itself": 1, "bond_lengths_ang": {"Rh": "2.65 to 2.71", "species Xe": [2.94]}, "height_over_the_clean_face's_outermost_heavy_atom_ang": 0.0, "binding_energy_eV": {"r²SCAN": 306.77, "RPBE": 306.76, "PBEsol": 306.78}, "shifts": [{"from": "the substrate's own line", "eV": {"r²SCAN": -0.45, "RPBE": -0.46, "PBEsol": -0.44}, "initial-state_part_in_r²SCAN_eV": -0.49, "final-state_part_in_r²SCAN_eV": 0.04}], "in_r²SCAN": {"bader_charge_without_and_with_the_hole_e": [-0.01, -0.12], "correction_for_the_hole's_images_already_included_eV": 0.0}}, {"line": "Rh 3d5/2", "atom": "Rh4", "which_is": "surface Rh bonded to 9 Rh, and to F of the species", "atoms_like_it_with_itself": 6, "bond_lengths_ang": {"Rh": "2.60 to 2.75", "species F": [2.24]}, "height_over_the_clean_face's_outermost_heavy_atom_ang": 0.0, "binding_energy_eV": {"r²SCAN": 306.83, "RPBE": 306.82, "PBEsol": 306.84}, "shifts": [{"from": "the substrate's own line", "eV": {"r²SCAN": -0.39, "RPBE": -0.4, "PBEsol": -0.38}, "initial-state_part_in_r²SCAN_eV": -0.4, "final-state_part_in_r²SCAN_eV": 0.01}], "in_r²SCAN": {"bader_charge_without_and_with_the_hole_e": [0.12, -0.01], "range_of_the_like_atoms'_initial-state_shifts_from_this_one_eV": [-0.06, 0.03], "correction_for_the_hole's_images_already_included_eV": 0.0}}], "agreement_of_the_functionals": {"shifts_whose_sign_they_agree_on": 4, "shifts_whose_sign_they_disagree_on": 0, "their_mean_span": "0.11 eV, or 5% of the shifts' mean size"}, "clean_face's_top_atoms'_binding_energies_in_r²SCAN_eV": ["Rh bonded to 9 Rh, 0.0 Å deep: 306.79", "Rh bonded to 12 Rh, 2.2 Å deep: 307.41"], "structure": {"about": "In Å, with z along the outward normal. The atoms with lines are numbered, and the rest of the species and the slab's nearest atoms follow.", "cell_ang": [[10.714, 0.0, 0.0], [-5.357, 9.279, 0.0], [0.0, 0.0, 20.0]], "atoms": ["Xe1 0.00 0.00 0.00", "F2 -2.73 1.57 -1.40", "Rh3 -0.03 -0.01 -2.94", "Rh4 -2.72 -0.03 -2.98", "F 3.95 -0.75 -1.40", "Rh 2.62 0.02 -2.98", "Rh -4.09 2.35 -2.97", "Rh -1.36 2.35 -2.98", "Rh 5.31 0.01 -2.98", "Rh 3.98 -2.35 -2.97", "Rh -2.72 -1.52 -5.11", "Rh -4.08 0.76 -5.11", "Rh 1.32 0.76 -5.10", "Rh -4.04 -2.34 -3.00", "Rh -1.39 -2.33 -2.99", "Rh 1.27 -2.34 -3.00", "Rh -1.38 0.77 -5.15", "Rh -0.04 -1.54 -5.14", "Rh 1.30 2.35 -2.99", "Rh 2.63 -4.62 -3.00", "Rh 3.96 2.36 -2.99"]}, "run_times": ["the ground state of a slab in VASP, in PBEsol and then RPBE and then r²SCAN (67 atoms): 2,198 s on 16 vCPUs (AMD EPYC).", "a core hole of a slab in VASP, in PBEsol and then RPBE and then r²SCAN, 4 runs (67 atoms): 1,517 to 2,674 s each on 16 vCPUs (AMD EPYC, Intel Xeon)."]}